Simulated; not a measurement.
{"formula": "Cu2BCl6", "space_group": "Ibam", "property": "Bader charges", "method": {"name": "r²SCAN+U+rVV10 (U = 3 eV on Cu), with Bader's analysis of the density", "program": "our DFT code", "known_error": "In our tests on over 100 crystals, our DFT code's and VASP's mean charges of an element differed by 0.01 e in the median, and by about 0.3 e at most, in perchlorates, where our DFT code's match a calculation with all the electrons."}, "notes": ["Sites are numbered by element in the order of the structure's list, and are given only where an element's atoms differ by 0.05 e or more.", "A Bader charge is not an oxidation state: in a salt it's usually smaller, and in an alloy it also counts how the atoms share the space.", "Our own script averages the atoms' charges, and gives any maximum of the density on a bond between two like atoms of a non-metal or metalloid to those atoms.", "Electrons between the atoms, as in an electride, count as an atom's unless the density has a maximum there.", "The remaining notes are on the crystal's structure and ground state.", "r²SCAN+U+rVV10 can choose the wrong magnetic order, or give one to a crystal that really has none."], "caution": "The crystal's structure or ground state is in some doubt; see the notes after the results.", "structure": {"cell": {"a": 6.237, "b": 11.734, "c": 11.431}, "sites": [["Cu", "8j", 0.0052, 0.1758, 0], ["B", "4a", 0, 0, 0.25], ["Cl", "8j", 0.1456, 0.6532, 0], ["Cl", "16k", 0.1805, 0.0906, 0.34]], "relaxed_in": "r²SCAN+U+rVV10 (U = 3 eV on Cu)", "starting_structure": "a calculated one from the Alexandria database"}, "values": {"mean_charges_e": {"Cu": 0.82, "B": 2.04, "Cl": -0.61}, "charges_of_unlike_sites_e": {"Cl1": -0.53, "Cl2": -0.66}, "mean_basin_volumes_Å3": {"Cu": 13.8, "B": 2.5, "Cl": 29.1}}, "ground_state": {"method": "r²SCAN+U+rVV10", "program": "our DFT code", "energy_above_hull_meV_per_atom": 80, "magnetic_order": "antiferromagnetic", "kind_of_order_is_decided_in_this_method": false}, "notes_on_the_results": {"notes": ["The basins leave out 2% of the cell, where the density is under 0.001 electrons per bohr³.", "The remaining notes are on the crystal's structure and ground state.", "The crystal's relaxation began in space group C2/c with 18 atoms in the primitive cell, and ended within 0.03 Å of the higher symmetry of space group Ibam.", "The magnetic order is undecided, since the lowest states are too close to rank with confidence.", "The crystal comes out as a metal with its U, which suits insulators: a U favours moments, and an order of charges or orbitals that would open a gap can be missed."]}, "run_times": {"this_property": ["Our DFT code, r²SCAN+U+rVV10 single point with Bader charges (18 atoms, 245 k-points, spin-polarised): 3.1 min on 16 vCPUs (Intel Xeon)."]}}